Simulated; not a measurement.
{"series": "Ions by the loss of X from Hf(NH2)2X2, in the gas", "what_changes": "the ligand X", "about": "These values are gathered from the members' own records, and the series may have further members that aren't given here. A pair of members is compared in the methods that have both. The methods disagree on it if two put it in opposite orders, each by more than any stated margin, and it's otherwise too close to tell if one is within that margin. Signs are counted likewise. A percentage is null where the mean size is within the margin. Agreement between methods doesn't show that they're right.", "quantities": [{"quantity": "the threshold at 0 K of dissociative attachment, with the electron on what is lost, in eV", "methods_and_checks": ["A threshold is the least energy that an electron has to bring for the parts at rest, with no barrier or resonance calculated, and a negative one means that the step gives out energy. Single points in PySCF, in a triple-zeta basis with diffuse functions (quadruple zeta for CCSD(T)), on ωB97X-D3(BJ) structures, with a shared spin–orbit shift and, unless the value is vertical, zero-point energy. A member may never have been made. Each ion has the lowest form that any start reached. Other isomers weren't searched for, and may lie lower. Thresholds of attachment aren't checked against measurements."], "members": [{"member": "e⁻ + HfCp2(NH2)2 → HfCp(NH2)2 + Cp⁻ (X = Cp)", "ωB97M-V": 2.25, "PBE0-D3(BJ)": 2.11, "r²SCAN-D4": 2.05, "B2GP-PLYP-D3(BJ)": 2.31}, {"member": "e⁻ + HfCl2(NH2)2 → HfCl(NH2)2 + Cl⁻ (X = Cl)", "ωB97M-V": 1.82, "PBE0-D3(BJ)": 1.79, "r²SCAN-D4": 1.79, "B2GP-PLYP-D3(BJ)": 1.9, "CCSD(T)": 1.82}, {"member": "e⁻ + Hf(NH2)2(NMe2)2 → Hf(NH2)2(NMe2) + NMe2⁻ (X = NMe2, dimethylamido)", "ωB97M-V": 3.62, "PBE0-D3(BJ)": 3.48, "r²SCAN-D4": 3.39, "B2GP-PLYP-D3(BJ)": 3.68}], "agreement": {"margin": 0.05, "all methods": {"on_each_member's_sign": {"agree": 3, "disagree": 0}, "on_each_pair's_order": {"agree": 3, "disagree": 0}}, "PBE0-D3(BJ) against ωB97M-V": {"on_each_member's_sign": {"agree": 3, "disagree": 0}, "on_each_pair's_order": {"agree": 3, "disagree": 0}, "mean_difference": -0.103, "mean_absolute_difference_as_percent_of_the_mean_size": 4.0, "mean_absolute_difference_in_changes_between_members_as_percent_of_their_mean_size": 6.1}, "r²SCAN-D4 against ωB97M-V": {"on_each_member's_sign": {"agree": 3, "disagree": 0}, "on_each_pair's_order": {"agree": 3, "disagree": 0}, "mean_difference": -0.153, "mean_absolute_difference_as_percent_of_the_mean_size": 6.0, "mean_absolute_difference_in_changes_between_members_as_percent_of_their_mean_size": 11.1}, "B2GP-PLYP-D3(BJ) against ωB97M-V": {"on_each_member's_sign": {"agree": 3, "disagree": 0}, "on_each_pair's_order": {"agree": 3, "disagree": 0}, "mean_difference": 0.0667, "mean_absolute_difference_as_percent_of_the_mean_size": 2.6, "mean_absolute_difference_in_changes_between_members_as_percent_of_their_mean_size": 1.1}}}, {"quantity": "the threshold at 0 K of dissociative ionisation, in eV", "methods_and_checks": ["A threshold is the least energy that an electron has to bring for the parts at rest, with no barrier or resonance calculated, and a negative one means that the step gives out energy. Single points in PySCF, in a triple-zeta basis with diffuse functions (quadruple zeta for CCSD(T)), on ωB97X-D3(BJ) structures, with a shared spin–orbit shift and, unless the value is vertical, zero-point energy. A member may never have been made. Each ion has the lowest form that any start reached. Other isomers weren't searched for, and may lie lower. The check that follows covers only the members that are marked as within it. On 16 measured thresholds of dissociative ionisation (of halomethanes, three hydrides and three carbonyls), ωB97M-V is off by a mean of 0.25 eV (2.1%), which passes the limit of 3% that was set beforehand, as do its trends."], "members": [{"member": "e⁻ + HfCp2(NH2)2 → HfCp(NH2)2⁺ + Cp + 2 e⁻ (X = Cp)", "ωB97M-V": 9.51, "PBE0-D3(BJ)": 9.35, "r²SCAN-D4": 9.34, "B2GP-PLYP-D3(BJ)": 9.64}, {"member": "e⁻ + HfCl2(NH2)2 → HfCl(NH2)2⁺ + Cl + 2 e⁻ (X = Cl)", "ωB97M-V": 11.82, "PBE0-D3(BJ)": 11.74, "r²SCAN-D4": 11.83, "B2GP-PLYP-D3(BJ)": 11.83, "CCSD(T)": 11.82}, {"member": "e⁻ + Hf(NH2)2(NMe2)2 → Hf(NH2)2(NMe2)⁺ + NMe2 + 2 e⁻ (X = NMe2, dimethylamido)", "ωB97M-V": 9.65, "PBE0-D3(BJ)": 9.47, "r²SCAN-D4": 9.42, "B2GP-PLYP-D3(BJ)": 9.7}], "agreement": {"margin": 0.05, "all methods": {"on_each_member's_sign": {"agree": 3, "disagree": 0}, "on_each_pair's_order": {"agree": 3, "disagree": 0}}, "PBE0-D3(BJ) against ωB97M-V": {"on_each_member's_sign": {"agree": 3, "disagree": 0}, "on_each_pair's_order": {"agree": 3, "disagree": 0}, "mean_difference": -0.14, "mean_absolute_difference_as_percent_of_the_mean_size": 1.4, "mean_absolute_difference_in_changes_between_members_as_percent_of_their_mean_size": 4.3}, "r²SCAN-D4 against ωB97M-V": {"on_each_member's_sign": {"agree": 3, "disagree": 0}, "on_each_pair's_order": {"agree": 3, "disagree": 0}, "mean_difference": -0.13, "mean_absolute_difference_as_percent_of_the_mean_size": 1.3, "mean_absolute_difference_in_changes_between_members_as_percent_of_their_mean_size": 10.4}, "B2GP-PLYP-D3(BJ) against ωB97M-V": {"on_each_member's_sign": {"agree": 3, "disagree": 0}, "on_each_pair's_order": {"agree": 3, "disagree": 0}, "mean_difference": 0.0633, "mean_absolute_difference_as_percent_of_the_mean_size": 0.6, "mean_absolute_difference_in_changes_between_members_as_percent_of_their_mean_size": 5.2}}}, {"quantity": "the threshold at 0 K of dissociative attachment, with the electron on what remains, in eV", "methods_and_checks": ["A threshold is the least energy that an electron has to bring for the parts at rest, with no barrier or resonance calculated, and a negative one means that the step gives out energy. Single points in PySCF, in a triple-zeta basis with diffuse functions (quadruple zeta for CCSD(T)), on ωB97X-D3(BJ) structures, with a shared spin–orbit shift and, unless the value is vertical, zero-point energy. A member may never have been made. Each ion has the lowest form that any start reached. Other isomers weren't searched for, and may lie lower. Thresholds of attachment aren't checked against measurements."], "members": [{"member": "e⁻ + HfCl2(NH2)2 → HfCl(NH2)2⁻ + Cl (X = Cl)", "ωB97M-V": 4.86, "PBE0-D3(BJ)": 4.84, "r²SCAN-D4": 4.97, "B2GP-PLYP-D3(BJ)": 4.78, "CCSD(T)": 4.6}, {"member": "e⁻ + Hf(NH2)2(NMe2)2 → Hf(NH2)2(NMe2)⁻ + NMe2 (X = NMe2, dimethylamido)", "ωB97M-V": 3.88, "PBE0-D3(BJ)": 3.73, "r²SCAN-D4": 3.69, "B2GP-PLYP-D3(BJ)": 3.84}], "agreement": {"margin": 0.05, "all methods": {"on_each_member's_sign": {"agree": 2, "disagree": 0}, "on_each_pair's_order": {"agree": 1, "disagree": 0}}, "PBE0-D3(BJ) against ωB97M-V": {"on_each_member's_sign": {"agree": 2, "disagree": 0}, "on_each_pair's_order": {"agree": 1, "disagree": 0}, "mean_difference": -0.085, "mean_absolute_difference_as_percent_of_the_mean_size": 1.9, "mean_absolute_difference_in_changes_between_members_as_percent_of_their_mean_size": 13.3}, "r²SCAN-D4 against ωB97M-V": {"on_each_member's_sign": {"agree": 2, "disagree": 0}, "on_each_pair's_order": {"agree": 1, "disagree": 0}, "mean_difference": -0.04, "mean_absolute_difference_as_percent_of_the_mean_size": 3.4, "mean_absolute_difference_in_changes_between_members_as_percent_of_their_mean_size": 30.6}, "B2GP-PLYP-D3(BJ) against ωB97M-V": {"on_each_member's_sign": {"agree": 2, "disagree": 0}, "on_each_pair's_order": {"agree": 1, "disagree": 0}, "mean_difference": -0.06, "mean_absolute_difference_as_percent_of_the_mean_size": 1.4, "mean_absolute_difference_in_changes_between_members_as_percent_of_their_mean_size": 4.1}}}]}